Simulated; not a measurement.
{"film": "amorphous SiO₂ with one OH group to six Si", "guest": "Pd", "charge": "+1", "method": "Plane-wave PAW DFT in our DFT code, at Γ, in fixed periodic cells with one added atom of the guest. Many starts were proposed by a learned potential, and r²SCAN found every structure here, with a cutoff of 330 eV, coarse grids and a held total spin. Energies are single points at those structures, with a free spin and the program's search for lower electronic states, in r²SCAN, r²SCAN+rVV10 and PBEsol at 570 eV, and in HSE06 and DD-PBE0 at 510 eV. (The cutoffs are smooth, and the program's warnings quote their upper ends, 10% higher.) Another method may prefer another site, spin or path than r²SCAN's. DD-PBE0 is PBE0 with 1/ε∞ of exact exchange, here 0.47. A full shell with a wide gap was tested for a magnetic state only in r²SCAN. There is no spin–orbit coupling, and no thermal or zero-point term. A cell's highest filled and lowest empty Kohn–Sham levels are given where they lie at the guest, shifted for its images, which can put them outside the gap.", "cells": "The film is modelled by 5 periodic cells, with no surface, which were chosen from 12 for a low energy and a wide gap. Each was built from chosen groups, with no dangling bond, by Wooten, Winer and Weaire's bond switching on our own rough springs, at a chosen 2.15 g/cm³, so its chemistry is assumed, and a deposited film has more defects. The learned potential PET-MAD-S 1.6 then relaxed each, with or without a brief anneal, and kept whichever of 60 or more local disturbances lowered it, and r²SCAN+rVV10 relaxed it to zero stress. This record uses 3 of them.", "check_against_measurements": "This film and charge haven't been checked. In the method's main check, which it missed, singly charged ions' barriers in SiO₂ and As₂Se₃ were about a quarter too low. Six looser comparisons were from 56% too low to 31% too high, and four disputed or doubtful measurements were missed by factors of 2 to 9.", "known_errors": "Cells' barriers scatter by a median 21% of their mean. A missed chain leaves a barrier too high, and a missed site too low. Searched twice as hard from another seed, 11 barriers under 2.8 eV moved by a mean of 7% (37% at worst). Higher ones are usually too high: 11 moved by a mean of 12% (39% at worst), mostly downwards. The RPA, at r²SCAN's structures, differed from 113 full shells' barriers by a mean of 4%, and VASP's r²SCAN from 14 barriers by 1%. In cells four times as large, 9 barriers at charge +1 moved by a mean of 1.4%, and 3 other saddles weren't found again. Real films have rarer and deeper traps, and other defects, than a few small cells do.", "film_alone": {"atoms_in_a_cell": {"Si": 36, "O": 75, "H": 6}, "density_g_per_cm3": 2.2, "r²SCAN_permittivity_at_Γ_as_a_median_of_three_cells": {"static": 3.94, "optical": 2.13}, "gap_at_Γ_eV": {"r²SCAN": 6.36, "r²SCAN+rVV10": 6.23, "PBEsol": 5.64, "HSE06": 7.5, "DD-PBE0": 10.59}}, "definitions": "A cell's barrier is the highest top on the lowest chain of hops found that takes the guest from its lowest site to a site at least 10 Å away, and counts from the lowest site. The search, in r²SCAN, pulled the guest from the low sites in many directions, ran elastic bands between some of them, converged the saddles that mattered, and relaxed to both sides of each. The other methods were run only at the first site and r²SCAN's one or two highest tops, so they can miss their own highest. It's that atom's own barrier, with no field and no other defect. The charge is the whole cell's, and the barrier has no correction for its images. The film's strain energy is that of its atoms as they stand, with the guest taken away, over the untouched film. Its lasting change compares the last site with the first, each emptied and relaxed. Two of the film's atoms count as bonded up to 0.33 Å over their covalent radii's sum, unless both are Si, Ge, B or P and they share two or more N, O or C neighbours. A bond is listed as broken or made only if their distance also changes by over 0.5 Å, and a metal's contacts with metals, Si or Ge aren't listed.", "this_charge's_mean_energy_over_the_stablest_at_mid-gap_eV": {"r²SCAN": 0.0, "HSE06": 0.0}, "mean_barrier_eV": {"r²SCAN": 1.0, "r²SCAN+rVV10": 1.01, "PBEsol": 0.98, "HSE06": 0.96, "DD-PBE0": 0.98}, "methods_spread_percent_of_r²SCAN's": 5, "methods_agree_on_the_cells'_order": false, "rates": {"about": "log₁₀ of the rate a second of such a move, from each method's mean barrier, with an assumed prefactor of 10¹³ a second, no field, and the film and the charge unchanged. An error of 0.2 eV is 1.5 powers of ten at 400 °C.", "100 °C": {"r²SCAN": -0.5, "r²SCAN+rVV10": -0.6, "PBEsol": -0.2, "HSE06": 0.0, "DD-PBE0": -0.2, "r²SCAN's_slowest_and_fastest_cells": [-2.7, 0.6]}, "400 °C": {"r²SCAN": 5.5, "r²SCAN+rVV10": 5.4, "PBEsol": 5.7, "HSE06": 5.8, "DD-PBE0": 5.7, "r²SCAN's_slowest_and_fastest_cells": [4.3, 6.1]}}, "by_cell": {"cell 1": {"search": "388 pulls and 13 bands met 164 sites and 50 converged saddles, in 13,542 force calls, of which the last 4,423 gained little or nothing.", "barrier_eV": {"r²SCAN": 1.16, "r²SCAN+rVV10": 1.18, "PBEsol": 1.18, "HSE06": 1.13, "DD-PBE0": 1.17}, "r²SCAN": {"lowest_site": {"film's_bonds_changed": "none", "neighbours_Å": "O 2.15, O 2.19, O 2.39, O 2.46", "guest's_Bader_charge_e": 0.66, "cell's_moment_μB": 1.0, "guest's_Hirshfeld_moment_μB": 0.82, "highest_filled_level": {"over_the_film's_valence_edge_eV": 1.26, "share_on_the_guest": 0.91}, "lowest_empty_level": {"over_the_film's_valence_edge_eV": 3.05, "share_on_the_guest": 0.79}, "film's_strain_energy_eV": 0.51, "atoms_within_3.6_Å_of_the_guest_xyz": "O 0.07 -2.04 -0.66; O -0.60 2.08 0.37; O 2.31 0.46 -0.42; O -2.42 0.38 -0.23; H 0.80 -2.15 -1.30; H -0.77 2.34 1.31; Si -1.94 1.91 -0.58; O 0.19 0.15 -3.10; O -1.49 1.95 -2.11; Si 3.12 -0.98 -0.41; Si -0.13 -3.31 0.37; Si 2.86 1.70 0.52; O 2.84 -1.45 1.10; O 2.35 1.53 2.00"}, "highest_top": {"distance_from_the_lowest_site_Å": 6.7, "film's_bonds_changed_since_then": "none", "neighbours_Å": "O 2.17, O 2.23, O 2.30, O 2.41", "guest's_Bader_charge_e": 0.69, "cell's_moment_μB": 1.0, "guest's_Hirshfeld_moment_μB": 0.84, "highest_filled_level": {"over_the_film's_valence_edge_eV": 1.37, "share_on_the_guest": 0.89}, "lowest_empty_level": {"over_the_film's_valence_edge_eV": 2.82, "share_on_the_guest": 0.81}, "film's_strain_energy_eV": 1.24, "atoms_within_3.6_Å_of_the_guest_xyz": "O -1.62 -1.04 -1.00; O -0.98 0.24 1.98; O 1.67 0.96 -1.26; O 2.14 -0.20 1.09; Si 2.65 -0.11 -0.48; H -1.71 -0.97 -1.96; O -0.26 2.60 1.03; Si -0.37 1.72 2.38; H 1.86 1.91 -1.33; O -2.73 1.29 -0.33; O 2.50 -1.43 -1.42; Si -2.91 -1.69 -0.18; O -2.79 -1.46 1.40; O 1.05 1.33 3.01; Si -2.40 -0.35 2.50; H -2.67 2.25 -0.16; Si 2.32 0.39 2.64"}, "hops": [{"top_eV": 0.98, "neighbours_at_the_top_Å": "O 2.09, O 2.33, O 2.44, O 2.60", "next_site_eV": 0.33, "neighbours_there_Å": "O 2.23, O 2.25, O 2.30", "guest_moves_Å": 4.8, "film's_largest_move_Å": 1.3, "lesser_sites_passed": 4}, {"top_eV": 0.95, "neighbours_at_the_top_Å": "O 2.26, O 2.48, O 2.63", "next_site_eV": 0.39, "neighbours_there_Å": "O 2.25, O 2.28, O 2.32, O 2.46", "guest_moves_Å": 4.2, "film's_largest_move_Å": 0.8, "lesser_sites_passed": 2}, {"top_eV": 0.87, "neighbours_at_the_top_Å": "O 2.20, O 2.31", "next_site_eV": 0.43, "neighbours_there_Å": "O 2.23, O 2.25, O 2.36", "guest_moves_Å": 5.0, "film's_largest_move_Å": 1.2, "lesser_sites_passed": 3}, {"top_eV": 1.16, "neighbours_at_the_top_Å": "O 2.17, O 2.23, O 2.30, O 2.41", "next_site_eV": 0.24, "neighbours_there_Å": "O 2.15, O 2.19, O 2.36, O 2.43", "guest_moves_Å": 4.1, "film's_largest_move_Å": 1.6, "lesser_sites_passed": 3}, {"top_eV": 0.6, "top_is": "the highest point of a pull or a band, as no saddle converged", "neighbours_at_the_top_Å": "O 2.21, O 2.32, O 2.40", "next_site_eV": 0.17, "neighbours_there_Å": "O 2.15, O 2.18, O 2.46, O 2.49", "guest_moves_Å": 0.1, "film's_largest_move_Å": 1.3}, {"top_eV": 1.04, "neighbours_at_the_top_Å": "O 2.20, O 2.28, O 2.58", "next_site_eV": 0.98, "neighbours_there_Å": "O 2.26, O 2.33, O 2.46", "guest_moves_Å": 4.9, "film's_largest_move_Å": 1.8, "lesser_sites_passed": 3}], "film's_bonds_changed_at_the_end": "none", "lasting_change_in_the_film_eV": 0.0}}, "cell 2": {"search": "236 pulls and 11 bands met 150 sites and 39 converged saddles, in 9,241 force calls, of which the last 4,214 gained little or nothing.", "barrier_eV": {"r²SCAN": 0.92, "r²SCAN+rVV10": 0.95, "PBEsol": 0.92, "HSE06": 0.73, "DD-PBE0": 0.8}, "r²SCAN": {"lowest_site": {"film's_bonds_changed": "none", "neighbours_Å": "O 2.25, O 2.25, O 2.47, O 2.48", "guest's_Bader_charge_e": 0.71, "cell's_moment_μB": 1.0, "guest's_Hirshfeld_moment_μB": 0.85, "highest_filled_level": {"over_the_film's_valence_edge_eV": 1.3, "share_on_the_guest": 0.92}, "lowest_empty_level": {"over_the_film's_valence_edge_eV": 2.95, "share_on_the_guest": 0.82}, "film's_strain_energy_eV": 0.55, "atoms_within_3.6_Å_of_the_guest_xyz": "O -1.55 -0.54 1.53; O 1.54 0.51 -1.56; O 1.28 1.54 1.44; O -1.06 -1.78 -1.37; H 2.35 0.01 -1.38; H -1.69 0.18 2.15; O -1.49 0.34 -2.80; O 2.40 -0.78 2.02; O -0.96 -2.97 0.93; O 0.58 3.22 -0.37; O -1.80 2.46 -1.32; Si 1.92 0.65 2.66; Si -1.59 -2.10 2.12; Si -1.44 -1.26 -2.87; Si -1.56 -3.11 -0.57; Si 1.48 3.10 0.94"}, "highest_top": {"distance_from_the_lowest_site_Å": 8.5, "film's_bonds_changed_since_then": "none", "neighbours_Å": "O 2.14", "guest's_Bader_charge_e": 0.76, "cell's_moment_μB": 1.0, "guest's_Hirshfeld_moment_μB": 0.89, "highest_filled_level": {"over_the_film's_valence_edge_eV": 0.43, "share_on_the_guest": 0.94}, "lowest_empty_level": {"over_the_film's_valence_edge_eV": 1.71, "share_on_the_guest": 0.87}, "film's_strain_energy_eV": 0.39, "atoms_within_3.6_Å_of_the_guest_xyz": "O 0.63 1.85 -0.88; H 1.54 2.00 -0.60; O 0.14 -1.12 -2.58; O 2.80 0.57 0.73; O 1.21 -0.06 2.74; O 2.52 -0.38 -1.69; O -1.08 1.09 2.74; Si 0.35 2.18 -2.51; Si 1.56 -0.38 -2.99; Si 3.46 -0.45 -0.38; O -1.22 1.96 -2.65; Si 2.61 0.70 2.34"}, "hops": [{"top_eV": 0.89, "neighbours_at_the_top_Å": "O 2.27, O 2.37", "next_site_eV": 0.57, "neighbours_there_Å": "O 2.21, O 2.39, O 2.54", "guest_moves_Å": 3.4, "film's_largest_move_Å": 2.1, "lesser_sites_passed": 3}, {"top_eV": 0.67, "neighbours_at_the_top_Å": "O 2.28, O 2.50, O 2.63", "next_site_eV": 0.41, "neighbours_there_Å": "O 2.33, O 2.35, O 2.39, O 2.46", "guest_moves_Å": 3.1, "film's_largest_move_Å": 0.7, "lesser_sites_passed": 1}, {"top_eV": 0.64, "neighbours_at_the_top_Å": "O 2.22, O 2.50, O 2.52, O 2.53", "next_site_eV": 0.23, "neighbours_there_Å": "O 2.23, O 2.25, O 2.41, O 2.48", "guest_moves_Å": 2.4, "film's_largest_move_Å": 1.3, "lesser_sites_passed": 2}, {"top_eV": 0.36, "neighbours_at_the_top_Å": "O 2.20, O 2.24, O 2.38", "next_site_eV": 0.19, "neighbours_there_Å": "O 2.11, O 2.16", "guest_moves_Å": 1.1, "film's_largest_move_Å": 0.9}, {"top_eV": 0.52, "neighbours_at_the_top_Å": "O 2.18, O 2.20, O 2.32", "next_site_eV": 0.34, "neighbours_there_Å": "O 2.09, O 2.14", "guest_moves_Å": 1.2, "film's_largest_move_Å": 0.4}, {"top_eV": 0.92, "neighbours_at_the_top_Å": "O 2.14", "next_site_eV": 0.41, "neighbours_there_Å": "O 2.10, O 2.16", "guest_moves_Å": 4.5, "film's_largest_move_Å": 1.3, "lesser_sites_passed": 2}], "film's_bonds_changed_at_the_end": "none", "lasting_change_in_the_film_eV": 0.0}}, "cell 3": {"search": "196 pulls and 3 bands met 101 sites and 12 converged saddles, in 5,077 force calls, of which the last 3,832 gained little or nothing.", "barrier_eV": {"r²SCAN": 0.93, "r²SCAN+rVV10": 0.9, "PBEsol": 0.84, "HSE06": 1.03, "DD-PBE0": 0.98}, "r²SCAN": {"lowest_site": {"film's_bonds_changed": "none", "neighbours_Å": "O 2.19, O 2.20, O 2.53", "guest's_Bader_charge_e": 0.71, "cell's_moment_μB": 1.0, "guest's_Hirshfeld_moment_μB": 0.86, "highest_filled_level": {"over_the_film's_valence_edge_eV": 1.27, "share_on_the_guest": 0.91}, "lowest_empty_level": {"over_the_film's_valence_edge_eV": 2.59, "share_on_the_guest": 0.83}, "film's_strain_energy_eV": 0.4, "atoms_within_3.6_Å_of_the_guest_xyz": "O 0.89 -1.90 -0.60; O -0.66 2.10 -0.08; O 1.77 0.29 1.79; O 2.02 -0.07 -1.93; H 0.88 -2.71 -0.06; O -1.66 -0.95 2.21; Si 2.40 -1.40 -1.08; Si -1.63 2.29 -1.43; H 1.70 0.89 2.54; Si 0.21 3.25 0.74; O -2.16 -2.62 0.07; O -0.93 1.73 -2.77; O -2.91 1.35 -1.17; O 3.28 -1.14 0.24; Si 2.82 -0.97 1.80; Si -1.91 -2.48 1.65"}, "highest_top": {"distance_from_the_lowest_site_Å": 3.6, "film's_bonds_changed_since_then": "none", "neighbours_Å": "O 2.21, O 2.31, O 2.40, O 2.54", "guest's_Bader_charge_e": 0.68, "cell's_moment_μB": 1.0, "guest's_Hirshfeld_moment_μB": 0.84, "highest_filled_level": {"over_the_film's_valence_edge_eV": 1.16, "share_on_the_guest": 0.85}, "lowest_empty_level": {"over_the_film's_valence_edge_eV": 2.42, "share_on_the_guest": 0.81}, "film's_strain_energy_eV": 0.66, "atoms_within_3.6_Å_of_the_guest_xyz": "O 0.60 1.86 -1.03; O -1.18 -1.12 -1.64; O -1.51 -0.73 1.71; O -0.24 -2.49 0.43; O 0.39 2.24 1.50; Si -0.23 2.74 0.08; O 1.98 0.18 2.06; Si -0.68 -2.11 1.96; H -1.77 -0.10 2.39; O 2.72 0.37 -1.21; Si -1.17 -2.62 -0.92; H 2.79 1.04 -0.52; O -1.80 2.49 0.07; O 0.28 0.36 -3.18; Si 1.90 1.79 1.95; Si 0.54 1.86 -2.67; Si -0.95 -0.67 -3.22; O 0.57 -1.84 2.94"}, "hops": [{"top_eV": 0.93, "neighbours_at_the_top_Å": "O 2.21, O 2.31, O 2.40, O 2.54", "next_site_eV": 0.03, "neighbours_there_Å": "O 2.10, O 2.15, O 2.57", "guest_moves_Å": 4.8, "film's_largest_move_Å": 0.5, "lesser_sites_passed": 3}, {"top_eV": 0.59, "neighbours_at_the_top_Å": "O 2.15, O 2.48", "next_site_eV": 0.27, "neighbours_there_Å": "O 2.43, O 2.43, O 2.44, O 2.49", "guest_moves_Å": 3.5, "film's_largest_move_Å": 1.2, "lesser_sites_passed": 1}, {"top_eV": 0.48, "neighbours_at_the_top_Å": "O 2.20, O 2.38", "next_site_eV": 0.27, "neighbours_there_Å": "O 2.15, O 2.15", "guest_moves_Å": 1.3, "film's_largest_move_Å": 0.7}, {"top_eV": 0.47, "neighbours_at_the_top_Å": "O 2.32, O 2.33, O 2.39, O 2.56", "next_site_eV": 0.14, "neighbours_there_Å": "O 2.21, O 2.40, O 2.46", "guest_moves_Å": 2.1, "film's_largest_move_Å": 0.9, "lesser_sites_passed": 1}], "film's_bonds_changed_at_the_end": "none", "lasting_change_in_the_film_eV": 0.0}}}, "run_times": ["further relaxations at one charge, in r²SCAN at the searches' cutoff, in our DFT code, 3 runs (118 atoms): 83 to 110 s each on one H100.", "a stretch of the search for hops, in r²SCAN at the searches' cutoff, in our DFT code, 3 runs (118 atoms): 1,294 to 3,315 s each on one H100.", "bands that could complete a lower chain, in r²SCAN at the searches' cutoff, in our DFT code, 2 runs (118 atoms): 66 to 94 s each on one H100.", "single points in r²SCAN, with the search for lower states, in our DFT code, 10 runs (117 to 118 atoms): 98 to 789 s each on 8 vCPUs (AMD EPYC 9755).", "single points in r²SCAN, then r²SCAN+rVV10, then PBEsol, with the search for lower states, in our DFT code, 8 runs (118 atoms): 213 to 347 s each on 8 vCPUs (AMD EPYC 9755).", "single points in HSE06, then DD-PBE0, with the search for lower states, in our DFT code, 6 runs (118 atoms): 29 to 39 s each on one H100.", "relaxations of the film with the guest taken out, in r²SCAN at the searches' cutoff, in our DFT code, 3 runs (117 atoms): 155 to 293 s each on 4 vCPUs (AMD EPYC 9755).", "single points in HSE06, then DD-PBE0, with the search for lower states, in our DFT code, 2 runs (118 atoms): 1,477 to 1,708 s each on 16 vCPUs (AMD EPYC 9755)."]}